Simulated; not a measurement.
{"formula": "Pd2AuBi2", "space_group": "Immm", "property": "plasma frequency and Fermi velocity", "method": {"name": "r²SCAN", "program": "The DFT code and BoltzTraP2 26.3.1", "known_error": "In our tests on 28 metals, its plasma frequencies missed the measured ones by 13% in the median and were mostly too high, most of all in the magnets Fe and FeSn, at 1.7 and 2.6 times the measured."}, "notes": ["BoltzTraP2 interpolated the bands from 2178 irreducible k-points. The sums over the Fermi surface are at 300 K, without spin–orbit coupling. The plasma frequency is Drude's, unscreened. All electrons are taken to have one mean free path λ, which isn't calculated. Correlations that make electrons heavier are left out."], "values": {"plasma_frequency_eV": 4.89, "rms_fermi_velocity_1e5_m_per_s": 7.0, "resistivity_times_mean_free_path_1e-16_ohm_m2": 15.5, "lowest_plasma_frequency_eV": 3.98, "highest_plasma_frequency_eV": 5.58, "resistivity_times_mean_free_path_along_best_axis_1e-16_ohm_m2": 12.8, "resistivity_times_mean_free_path_along_worst_axis_1e-16_ohm_m2": 21.2}, "structure": {"cell": {"a": 3.941, "b": 6.546, "c": 8.188}, "sites": [["Pd", "4g", 0, 0.2879, 0], ["Au", "2b", 0, 0.5, 0.5], ["Bi", "4i", 0, 0, 0.2929]], "relaxed_in": "r²SCAN", "starting_structure": "a calculated one from the Alexandria database"}, "ground_state": {"method": "r²SCAN", "program": "dft", "energy_above_hull_meV_per_atom": 84, "magnetic_order": "none"}, "notes_on_the_results": {"notes": ["The plasma frequency is 5.58 eV along c, 4.97 along a and 3.98 along b, with a root mean square of 4.89. On their own k-mesh, these sums have 0.39 states per eV and atom at the Fermi level.", "The resistivity times λ is 12.8 × 10⁻¹⁶ Ω m² along c, 14.8 along a and 21.2 along b, with a harmonic mean of 15.5."]}, "run_times": {"this_property": ["r²SCAN single point with band energies, 5 runs (5 atoms, 432 k-points): from 19 s (bands at 120 k-points) to 42 s (bands at 320 k-points) on 4 vCPUs (Intel Xeon), summing to 2.6 min.", "r²SCAN single point with band energies, 3 runs (5 atoms, 432 k-points): from 8 s (bands at 832 k-points) to 11 s (bands at 1,089 k-points) on 16 vCPUs (AMD EPYC), summing to 29 s.", "BoltzTraP2, band interpolation and Boltzmann transport, 4 runs (5 atoms, 4 bands): from 7 s (120 irreducible k-points) to 30 s (2,178 irreducible k-points) on 4 vCPUs (AMD EPYC), summing to 55 s.", "Together these used 22 vCPU-minutes."]}}